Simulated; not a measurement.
{"formula": "AgZnAsS3", "space_group": "Cc", "property": "large polarons", "method": {"name": "r²SCAN, by Fröhlich's model and Feynman's solution of it, from the band masses, the Born charges and the vibrations at Γ", "program": "dft", "known_error": "In our tests on six simple semiconductors and halides, the electrons' coupling lay within 20% of the value that follows from measurements in five (listed by Devreese, arXiv:cond-mat/0004497) and was half of it in CuCl (whose measured phonon we took from memory), and holes, edges of d or f bands and compounds of Pb, Bi or Po weren't tested."}, "notes": ["Spin–orbit coupling is left out. Where an edge is made of the levels of As, other than s levels, it can change that carrier's mass severalfold, and the other values change with the mass.", "Masses are in electron masses, at the polar phonons' energy from each band edge, and α is the Fröhlich coupling. The model leaves out short-range forces, which can trap a carrier whatever its α.", "Here k is in the reciprocal vectors of the cell that is given.", "The remaining notes are on the crystal's structure and ground state.", "r²SCAN puts Cu's and Ag's filled d levels too high, so such a compound's gap is typically 0.6 to 1.1 eV too narrow, and can close."], "values": {"electron_frohlich_coupling": 0.924, "electron_polaron_binding_meV": 26, "electron_polaron_mass_m_e": 0.65, "hole_frohlich_coupling": 1.36, "hole_polaron_binding_meV": 39, "hole_polaron_mass_m_e": 1.6, "mean_longitudinal_polar_phonon_meV": 28}, "structure": {"cell": {"a": 6.578, "b": 11.089, "c": 7.619, "beta": 115.04}, "sites": [["Ag", "4a", 0, 0.0425, 0], ["Zn", "4a", 0.0293, 0.2865, 0.5298], ["As", "4a", 0.4974, 0.1364, 0.5012], ["S", "4a", 0.379, 0.3708, 0.1547], ["S", "4a", 0.423, 0.2706, 0.7038], ["S", "4a", 0.4261, 0.0338, 0.1248]], "relaxed_in": "r²SCAN", "starting_structure": "a calculated one from the Alexandria database"}, "ground_state": {"method": "r²SCAN", "program": "dft", "energy_above_hull_meV_per_atom": 35, "magnetic_order": "none"}, "notes_on_the_results": {"notes": ["ε∞ is 7.36 and ε₀ is 11.8, and 1/ε∞ − 1/ε₀, as a mean over directions, is 0.0508. The longitudinal polar modes that screen most lie between 11 and 46 meV. One mean stands for them only roughly.", "Electrons, at Γ: the conductivity mass is 0.53, and α uses ⟨√m⟩² = 0.61. Summed over the polar modes, α is 0.92, and with a mean phonon of 28 meV the length √(ħ/2mω) is 15.1 Å. The polaron is bound by 25.7 meV, and its mass is 0.65. With the band's anisotropy, the coupling is taken to add to the polaron's mass as α = 1.11 would in a round band. By direction and band, the masses run from about 0.33 to 2.0 or more, so one mass stands for them only roughly. Another valley at a point near k = (0.37, 0.84, −0.14), 0.08 eV further from the gap, is left out.", "Holes, at a point near k = (0.15, 1, 0.2): the conductivity mass is 1.2, and α uses ⟨√m⟩² = 1.3. Summed over the polar modes, α is 1.36, and with a mean phonon of 28 meV the length √(ħ/2mω) is 10.2 Å. The polaron is bound by 38.6 meV, and its mass is 1.6. By direction and band, the masses run from about 0.69 to 2.2 or more, so one mass stands for them only roughly. Another valley at a point near k = (0.08, 0, 0.42), 0.10 eV further from the gap, is left out."]}, "run_times": {"this_property": ["r²SCAN DFPT Γ-point phonons, permittivity and Born charges with their ground state (12 atoms, 63 k-points, further k-points of its own for the field's response): 50 s on 16 vCPUs (AMD EPYC).", "r²SCAN single point with band energies, 2 runs (12 atoms, 36 k-points): 11 s (bands at 197 k-points) and 12 s (bands at 105 k-points) on 16 vCPUs (AMD EPYC).", "r²SCAN single point with band energies, 7 runs (12 atoms, 36 k-points): from 8 s (bands at 22 k-points) to 27 s (bands at 17 k-points) on 4 vCPUs, summing to 1.9 min.", "Together these used 27 vCPU-minutes."]}}